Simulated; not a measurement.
{"formula": "GaNbO4", "space_group": "C2/m", "property": "quasiparticle band gap", "method": {"name": "G₀W₀ from r²SCAN, without phonons or spin–orbit coupling, but for the values that name the coupling", "program": "dft", "known_error": "In our tests on 47 oxides of early transition metals, G₀W₀ from r²SCAN was nearly always too wide: by 0.3 eV on average against ten band gaps, and by 1.2 against 37 edges of absorption. With Ti, V or Cr that is probably partly because our basis is incomplete."}, "notes": ["For the gap with spin–orbit coupling, each band edge is moved as the coupling moves it in r²SCAN.", "Excitons absorb light below this gap: by some tens of meV in a covalent semiconductor, by up to several tenths of an eV in an oxide, and by 1 to 4 eV where molecular ions or separate groups, such as NO₂⁻ or VO₄³⁻, hold them.", "The DFT code gives the quasiparticle levels, and our own scripts extrapolate them in plane waves and k-points and interpolate them onto a denser mesh of k-points.", "Coordinates of k are in the reciprocal axes of the conventional cell."], "caution": "Some of these results are doubtful; see the notes after them.", "structure": {"cell": {"a": 12.491, "b": 3.795, "c": 6.622, "beta": 107.9}, "sites": [["Ga", "4i", 0.1976, 0, 0.316], ["Nb", "4i", 0.1035, 0, 0.7323], ["O", "4i", 0.0543, 0, 0.3649], ["O", "4i", 0.1379, 0, 0.0162], ["O", "4i", 0.259, 0, 0.6454], ["O", "4i", 0.3622, 0, 0.2979]], "relaxed_in": "r²SCAN", "starting_structure": "a calculated one from the Materials Project"}, "values": {"band_gap_eV": 5.73, "gap_type": "indirect", "valence_top_at": "near k = (0.85, 0.45, −0.38)", "conduction_bottom_at": "zone-boundary point k = (1, 0, 0)", "least_direct_gap_eV": 5.94, "least_direct_gap_at": "near k = (0.96, 0.37, −0.5)", "numerical_error_eV": 0.07, "quasiparticle_weight_at_valence_top": 0.76, "quasiparticle_weight_at_conduction_bottom": 0.79, "gap_between_the_same_states_in_r²SCAN_eV": 4.06, "gap_between_the_same_states_with_bare_exchange_eV": 14.7, "band_gap_with_spin_orbit_eV": 5.73, "valence_top_with_spin_orbit_at": "near k = (0, 0.53, 0)", "least_direct_gap_with_spin_orbit_eV": 5.94}, "ground_state": {"method": "r²SCAN", "program": "dft", "energy_above_hull_meV_per_atom": 0, "band_gap_eV": 4.05, "magnetic_order": "none"}, "notes_on_the_results": {"notes": ["In r²SCAN the valence-band top is at a point near k = (0, 0.53, 0), where G₀W₀'s band is too near its own top to tell which is higher.", "In r²SCAN the conduction-band bottom is at a point near k = (0.52, 0, 0.24), where G₀W₀'s band is too near its own bottom to tell which is lower.", "On 48 k-points, with the screening and the empty bands cut off at 100 eV, G₀W₀'s gap is an unconverged 5.52 eV. Extrapolating the mesh, from 16 and 48 points, changes that by 0.00 eV. Extrapolating the basis, by runs with harder PAW files and cutoffs of up to 260 eV on a coarser mesh, and by a remainder that is fitted to higher cutoffs in small cells, changes it by +0.21 eV. An edge lies between the mesh's points, where the correction is interpolated. The numerical error is about ±0.07 eV, mostly from the basis.", "Spin–orbit coupling changes r²SCAN's gap by under 0.02 eV."]}, "run_times": {"this_property": ["G₀W₀@r²SCAN quasiparticle energies with their ground state, 4 runs (12 atoms): from 8 s (4 k-points, 389 bands, 100 eV screening cutoff) to 25 s (4 k-points, 777 bands, 165 eV screening cutoff) on 4 vCPUs (AMD EPYC), summing to 66 s.", "G₀W₀@r²SCAN quasiparticle energies with their ground state, 2 runs (12 atoms): 20 s (48 k-points, 389 bands, 100 eV screening cutoff) and 20 s (4 k-points, 1,480 bands, 260 eV screening cutoff) on 16 vCPUs (AMD EPYC).", "r²SCAN single point with band energies, 2 runs (12 atoms, 72 k-points): 7 s (bands at 5 k-points) and 8 s (bands at 17 k-points) on 4 vCPUs (AMD EPYC).", "r²SCAN+SOC single point with band energies (12 atoms, 72 k-points, with a search for the band edges over many further k-points): 8 s on 16 vCPUs (AMD EPYC).", "Together these used 18 vCPU-minutes."]}}